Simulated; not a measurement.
{"formula": "Bi14O20(SO4)", "space_group": "Cm", "property": "elastic stiffness", "method": {"name": "r²SCAN, from the stresses under small strains with the atoms relaxed, at 0 K", "program": "dft", "known_error": "In our tests of r²SCAN on semiconductors and insulators without moments, the bulk modulus was typically 6% from the measured one (167 crystals), and the shear modulus 4%, mostly too high (57)."}, "notes": ["The values leave out spin–orbit coupling.", "The remaining notes are on the crystal's structure and ground state.", "With spin–orbit coupling a gap in r²SCAN is usually too narrow, so it needn't be nearer the real one than the gap without."], "caution": "Some of these results are doubtful; see the notes after them.", "values": {"bulk_modulus_GPa": null, "shear_modulus_GPa": null, "young_modulus_GPa": null, "poisson_ratio": null, "elastically_stable": null, "elastic_constants_GPa": null, "density_g_per_cm3": 8.47}, "structure": {"cell": {"a": 12.327, "b": 17.25, "c": 8.71, "beta": 134.94}, "sites": [["Bi", "2a", 0, 0, 0], ["Bi", "2a", 0.1094, 0, 0.682], ["Bi", "2a", 0.3404, 0, 0.5667], ["Bi", "2a", 0.7677, 0, 0.106], ["Bi", "4b", 0.0534, 0.1566, 0.3427], ["Bi", "4b", 0.1584, 0.3317, 0.7384], ["Bi", "4b", 0.2538, 0.169, 0.14], ["Bi", "4b", 0.3504, 0.3288, 0.5257], ["Bi", "4b", 0.4469, 0.1702, 0.9328], ["S", "2a", 0.5144, 0, 0.3302], ["O", "2a", 0.3479, 0, 0.1238], ["O", "2a", 0.5294, 0, 0.5165], ["O", "4b", 0.0499, 0.3778, 0.8315], ["O", "4b", 0.0508, 0.1225, 0.8353], ["O", "4b", 0.088, 0.4295, 0.3417], ["O", "4b", 0.1309, 0.2449, 0.1596], ["O", "4b", 0.176, 0.0773, 0.2791], ["O", "4b", 0.2311, 0.0787, 0.6422], ["O", "4b", 0.304, 0.2434, 0.6623], ["O", "4b", 0.2991, 0.2556, 0.0043], ["O", "4b", 0.3718, 0.423, 0.0338], ["O", "4b", 0.427, 0.4219, 0.3909], ["O", "4b", 0.4803, 0.256, 0.5119]], "relaxed_in": "r²SCAN", "starting_structure": "a calculated one from the Materials Project"}, "ground_state": {"method": "r²SCAN", "program": "dft", "energy_above_hull_meV_per_atom": 0, "magnetic_order": "none"}, "notes_on_the_results": {"notes": ["A strain of about 1% moves atoms by up to 1.59 Å, too far for the stresses to be taken as linear in it, so there are no reliable elastic constants. The crystal is very soft along that motion, or unstable. Atoms of the site O5, counting that element's sites in the structure's order, move furthest, one of them roughly along [2−12], under the strain ε₅ = −1.5%, ε₆ = +1.5% (x along a and y in the plane of a and b).", "A linear fit to the stresses all the same gives, in GPa, C₁₁ = 74.8, C₁₂ = 38.7, C₁₃ = 29.2, C₂₂ = 89.0, C₂₃ = 39.6, C₃₃ = 74.0, C₄₄ = 9.2, C₅₅ = 25.7, C₆₆ = 11.5, C₁₅ = 0.9, C₂₅ = −0.4, C₃₅ = −2.0, C₄₆ = −3.7 (atoms relaxed under strains of about 1%, x along a and y in the plane of a and b). Hill's mean of those gives a bulk modulus of 49.8 GPa and a shear modulus of 15.9 GPa. These numbers may be far off, and don't count as results.", "The remaining notes are on the crystal's structure and ground state.", "The ground state's band edges weren't searched for again with spin–orbit coupling, so its gap with that may be too wide.", "Without spin–orbit coupling, a wide gap in r²SCAN of an oxide of Bi is typically within about 10% of the measured edge of absorption."]}, "run_times": {"this_property": ["r²SCAN relaxation in a fixed cell for the elastic constants, 4 runs (39 atoms, 32 k-points, 7 steps): 4.7 to 7.7 min each on 4 vCPUs, summing to 25 min.", "r²SCAN relaxation in a fixed cell for the elastic constants, 4 runs (39 atoms, 32 k-points): from 3.0 min to 4.5 min (both of those: 11 steps) on 16 vCPUs, summing to 15 min.", "Together these used 5.6 vCPU-hours."]}}